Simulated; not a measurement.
{"fragment": "CH2CCHCCH", "formula": "C5H4", "face": "IrAl(110)", "about": "Part of a network of reactions for the thermal atomic layer deposition of IrAl on itself. The slab was cut from the crystal at rev-vdW-DF2's lattice (a = 3.006 Å), and is 6.5 Å thick, with its lowest 50% of atoms held and Al and Ir outermost. In rev-vdW-DF2 it had the lowest surface energy, by only 1 to 3%, of 8 endings of 5 low-index faces that aren't polar, each in its smallest cell, at chemical potentials midway between those of the film's equilibria with its two neighbouring solids. In rev-vdW-DF2's tests of this slab with Cl, CO and an adatom, a finer k-mesh than the energies' moved an energy of adsorption by up to 0.04 eV (2.2%), a wider cell (where the site was the same) by 0.02 eV (1.0%), and more held layers by 0.08 eV (4.1%), where the percentages are of those energies' mean size.", "method": "Plane-wave PAW DFT. rev-vdW-DF2 made the structures and vibrations, from starts that learned potentials proposed, and r²SCAN+rVV10, optB88-vdW and RPBE are single points on those structures. optB88-vdW is close kin to rev-vdW-DF2, so their agreement shows little, and RPBE has no dispersion, so it binds large fragments too weakly. A star marks what is adsorbed. Each fragment is alone in its cell on a clean face, where a film that grows is crowded and rough. Energies are electronic, with no zero-point energy unless they say so. The slab is Al32Ir32, with its lowest 32 atoms held, in a cell of 1.02 nm² by 22.5 Å, with a dipole correction. Its k-mesh is 2×2 shifted for structures and 3×3 for energies, which are extrapolated from a Gaussian smearing of 0.2 eV. Each energy had a search for lower electronic states. rev-vdW-DF2's also tested for a magnet, and the other methods have spin only where it found one. Free molecules and solids were relaxed in rev-vdW-DF2 too, in cells and meshes of their own, and each method has one cutoff for them and the slab. Atoms count as bonded within 1.22 times the sum of their covalent radii plus 0.1 Å, and hollows of different stacking aren't told apart. Wavenumbers are with the slab held still, so by the reduced mass the stretch of a bond to one of its atoms is too low, by up to about half where that atom is much the lighter.", "search": "The learned potential PET-MAD relaxed 112 starts, which were made by docking it at random sites. It then tried 96 changes to the lowest. Another learned potential relaxed 144 more starts. DFT relaxed 5 of the proposed structures.", "known_errors": ["Against 9 binding energies of H, O and small molecules on Ru, Rh and Ir, derived from measurements, the mean absolute error was 0.33 eV (29% of the mean size) in rev-vdW-DF2, 0.49 (43%) in r²SCAN+rVV10, 0.33 (29%) in optB88-vdW and 0.29 (25%) in RPBE. In rev-vdW-DF2, all of them were too strong. RPBE's error is mostly that of NH₃ and two alkanes, which it binds too weakly or not at all. In rev-vdW-DF2, 7 differences between them of over 0.2 eV (0.61 on average) were 25% off, and 100% had the right sign. So rev-vdW-DF2 missed our pass mark (0.2 eV and 25%, with differences under 50% off and 85% right in sign). Trends between faces are barely tested. No measured case had a halogen, a precursor or a large ligand, or was on Mo or a compound.", "A random 75 early fragments were searched again, about three times as hard and from another seed. In rev-vdW-DF2 that found a state over 0.1 eV lower (3% of a mean formation energy) in 6 of them, by at most 0.8 eV. The larger ones among them had had about 50 to 65 starts on PET-MAD, where later ones have 112."], "first_starts_that_became_something_else_on_PET-MAD": {"CH2CCHCC* + H*": 1}, "adsorption_energy_eV": {"reaction": "CH2CCHCCH(g) → CH2CCHCCH*", "rev-vdW-DF2": -3.64, "r²SCAN+rVV10": -4.08, "optB88-vdW": -3.39, "RPBE": -2.23, "range": "1.85 eV, 55% of their mean size (0.69 eV without RPBE)", "signs": "agree"}, "formation_energy_eV": {"reaction": "5 CH4(g) → CH2CCHCCH* + 8 H2(g)", "rev-vdW-DF2": 5.73, "r²SCAN+rVV10": 6.25, "optB88-vdW": 5.85, "RPBE": 7.42, "range": "1.69 eV, 27% of their mean size (0.52 eV without RPBE)", "signs": "agree"}, "desorption": {"about": "Whole, by detailed balance with an ideal gas, assuming that every collision sticks with no barrier, on 15 sites a nm². It may react sooner. The adsorbate's atoms vibrate harmonically on a rigid slab, with imaginary modes and those under 50 cm⁻¹ raised to that, which understates the entropy of what is loosely bound.", "°C": [200, 300, 400], "rev-vdW-DF2_zero_point_change_on_adsorbing_eV": 0.1, "free_energy_of_adsorption_at_10_Pa_eV": {"rev-vdW-DF2": [-2.03, -1.7, -1.38], "r²SCAN+rVV10": [-2.48, -2.15, -1.82], "optB88-vdW": [-1.78, -1.45, -1.12], "RPBE": [-0.62, -0.3, 0.03]}, "log10_rate_constant_per_s": {"rev-vdW-DF2": [-17.6, -11.0, -6.4], "r²SCAN+rVV10": [-22.4, -14.9, -9.7], "optB88-vdW": [-14.9, -8.8, -4.5], "RPBE": [-2.6, 1.4, 4.2], "range": [19.8, 16.3, 13.9], "range_without_RPBE": [7.5, 6.1, 5.2]}}, "in_rev-vdW-DF2": {"bonded": "C to 2 Ir; C to 1 Al and 1 Ir (×2); C to 1 Al; C to 1 Ir", "bonds_to_the_slab_Å": {"C1–Ir(s)": [2.08, 2.29], "C3–Ir(s)": [2.06], "C3–Al(s)": [2.27], "C4–Al(s)": [2.33], "C6–Al(s)": [2.02], "C6–Ir(s)": [2.27], "C7–Ir(s)": [2.24]}, "own_bonds_Å": {"C1–H2": 1.1, "C1–C3": 1.4, "C3–C4": 1.37, "C4–H5": 1.1, "C4–C6": 1.47, "C6–C7": 1.42, "C7–H8": 1.1, "C7–H9": 1.09}, "bader_charge_e": -1.46, "bader_charges_e": {"C1": -0.3, "H2": 0.07, "C3": -0.41, "C4": -0.15, "H5": 0.05, "C6": -0.64, "C7": -0.11, "H8": 0.02, "H9": 0.02}, "work_function_eV": {"clean": 5.22, "with_it": 4.62}, "d_band_centre_of_the_bonded_atoms_when_clean_eV": -1.69, "largest_move_of_a_slab_atom_Å": 0.21, "wavenumbers_cm-1": "164 202 232 270 354 377 429 474 498 537 567 769 779 799 925 952 1022 1068 1134 1199 1311 1434 1567 2983 2996 2999 3066", "poses_and_their_eV_above_it_on_the_structures_mesh": [["C to 1 Al and 1 Ir (×3); C to 1 Al; C to 1 Ir", -0.06], ["C to 2 Ir; C to 1 Al and 1 Ir (×2); C to 1 Al; C to 1 Ir", 0.0], ["C to 2 Al and 1 Ir (×2); C to 1 Ir (×2)", 0.04], ["C to 1 Al and 1 Ir (×3); C to 1 Ir", 0.05], ["C to 2 Al and 1 Ir (×2); C to 1 Ir; C to 1 Al and 1 Ir; C to 1 Al", 0.06]], "structure_Å": "C1 0.00 0.00 1.48; H2 -0.58 0.45 2.30; C3 0.39 -1.35 1.53; C4 1.32 -2.22 2.05; H5 1.98 -1.91 2.87; C6 1.34 -3.60 1.57; C7 2.36 -4.47 2.03; H8 3.13 -4.08 2.71; H9 2.14 -5.53 2.18; Ir(s) -0.81 -1.40 -0.14; Ir(s) 0.91 0.90 -0.16; Al(s) 1.96 -1.58 -0.10; Al(s) -0.05 -4.05 0.16; Ir(s) 2.73 -4.11 -0.14"}, "run_times": ["a search for a fragment's poses with the learned potential PET-MAD (73 atoms): 342 s on 16 vCPUs (Intel Xeon).", "relaxations with a learned potential, and not DFT (73 atoms): 14 s on one shared H100.", "rev-vdW-DF2 relaxation of a slab, 6 runs (64 to 73 atoms): 18 to 178 s each on 16 vCPUs (AMD EPYC, Intel Xeon).", "rev-vdW-DF2 single point on a slab, with a search for lower electronic states, 4 runs (64 to 73 atoms): 18 to 233 s each on 16 vCPUs (AMD EPYC, Intel Xeon).", "r²SCAN+rVV10 single point on a slab, with a search for lower electronic states, 2 runs (64 to 73 atoms): 67 to 101 s each on 16 vCPUs (AMD EPYC).", "optB88-vdW single point on a slab, with a search for lower electronic states, 2 runs (64 to 73 atoms): 24 to 32 s each on 16 vCPUs (AMD EPYC).", "RPBE single point on a slab, with a search for lower electronic states, 2 runs (64 to 73 atoms): 18 to 106 s each on 16 vCPUs (AMD EPYC, Intel Xeon).", "rev-vdW-DF2 force constants of an adsorbate by finite differences in the DFT code, 2 runs (73 atoms): 349 to 1,660 s each on 16 vCPUs (Intel Xeon)."]}